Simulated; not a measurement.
{"formula": "Ba5Bi2O2", "space_group": "P4/mmm", "property": "electronic permittivity and Born charges", "method": {"name": "HSE06 perturbation theory, with the ions held, on the structure from r²SCAN+rVV10", "program": "dft", "known_error": "In our tests of HSE06 on 19 crystals without moments, the electronic permittivity was typically 2% from the measured one, and at worst 35% too low."}, "notes": ["The indices and the reflectance, at normal incidence, hold well below the gap and above the vibrations, and the polarisability is by Clausius and Mossotti's relation. A single permittivity is a mean over directions, and the single index and the reflectance follow from the mean electronic permittivity. The principal indices are listed lowest first, and the birefringence is their spread.", "Tensors have x along a and y in the plane of a and b, and a Born tensor is that of the atom at its site's listed position, with a row for each direction of the field. An element's sites are numbered in the structure's order.", "The structure's stability wasn't tested in HSE06.", "The remaining notes are on the crystal's structure and ground state.", "Without spin–orbit coupling, the gap in r²SCAN+rVV10 of a compound of Pb, Bi or Po can be far wider than the real one, as it is in PbTe and Bi₂Te₃.", "With spin–orbit coupling a gap in r²SCAN+rVV10 is usually too narrow, so it needn't be nearer the real one than the gap without."], "caution": "Some of these results are doubtful; see the notes after them.", "structure": {"cell": {"a": 5.361, "c": 10.604}, "sites": [["Ba", "1a", 0, 0, 0], ["Ba", "4i", 0, 0.5, 0.28], ["Bi", "1c", 0.5, 0.5, 0], ["Bi", "1d", 0.5, 0.5, 0.5], ["O", "2g", 0, 0, 0.2409]], "relaxed_in": "r²SCAN+rVV10", "starting_structure": "a calculated one from the Alexandria database"}, "values": {"electronic_permittivity": 8.02, "refractive_index": 2.83, "principal_refractive_indices": [2.751, 2.751, 2.989], "birefringence": 0.238, "reflectance_below_the_gap": 0.229, "electronic_polarisability_Å3_per_formula_unit": 51.0, "electronic_permittivity_tensor": [[7.57, 0, 0], [0, 7.57, 0], [0, 0, 8.93]], "born_charges_e": [{"site": "Ba1", "mean": 2.49, "tensor": [[2.51, 0, 0], [0, 2.51, 0], [0, 0, 2.46]]}, {"site": "Ba2", "mean": 2.58, "tensor": [[2.61, 0, 0], [0, 2.49, 0], [0, 0, 2.65]]}, {"site": "Bi1", "mean": -3.55, "tensor": [[-3.45, 0, 0], [0, -3.45, 0], [0, 0, -3.75]]}, {"site": "Bi2", "mean": -3.27, "tensor": [[-2.75, 0, 0], [0, -2.75, 0], [0, 0, -4.3]]}, {"site": "O", "mean": -3.0, "tensor": [[-3.25, 0, 0], [0, -3.25, 0], [0, 0, -2.5]]}]}, "ground_state": {"method": "r²SCAN+rVV10", "program": "dft", "energy_above_hull_meV_per_atom": 42, "magnetic_order": "none"}, "notes_on_the_results": {"notes": ["Where the gap without exact exchange is narrow or closed, as it is here, HSE06's electronic permittivity can be far off.", "Spin–orbit coupling closes the gap in r²SCAN+rVV10, so these values, which leave it out, may be far off."]}, "run_times": {"this_property": ["HSE06 single point (9 atoms, 32 k-points): 14 s on 16 vCPUs (AMD EPYC).", "HSE06 DFPT permittivity and Born charges with their ground state (9 atoms, 32 k-points, 600-point non-uniform k-mesh for the field's response in a reduced basis, 18-point k-mesh for the exact exchange in that response): 16 min on 32 vCPUs (AMD EPYC).", "Together these used 8.8 vCPU-hours."]}}